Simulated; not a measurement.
{"material": "amorphous Si₁₇Te₅₀S₃₃", "nominal_atomic_percent": {"S": 33.0, "Si": 17.0, "Te": 50.0}, "how_its_cells_were_made": "A learned potential (a NEP) cooled 6 melts of about 100 atoms (starting temperature 1200 K) at 0.7 K/ps, under 0.3 GPa, and another, PET-MAD, annealed them. VASP, in r²SCAN+rVV10 without spin, then relaxed each glass's atoms and volume at 0 K. The melts were cooled under a load, which was chosen to bring six trial glasses near their measured densities. So fast a quench leaves more disorder than a real glass has, and the composition may really crystallise or unmix.", "caution": "Some of these results are doubtful; see the notes after them.", "cell": "Number 5 of 6. One cell's values scatter about the glass's.", "atoms_in_the_cell": {"S": 33, "Si": 17, "Te": 50}, "structure": {"method": "A learned potential's quench, last relaxed in r²SCAN+rVV10 by our DFT code.", "cubic_cell_side_angstrom": 14.864, "positions_angstrom": {"S": [[6.18, 8.43, 12.99], [12.81, 11.08, 8.28], [13.56, 14.57, 7.94], [10.15, 13.38, 7.53], [2.69, 14.41, 1.76], [2.51, 12.42, 4.38], [14.44, 12.71, 2.21], [13.38, 12.8, 10.98], [9.68, 1.04, 0.77], [12.53, 12.73, 5.07], [6.8, 14.27, 1.06], [12.22, 0.59, 2.75], [9.2, 7.8, 11.33], [0.28, 0.2, 4.36], [8.29, 6.86, 14.85], [6.58, 1.67, 10.15], [5.39, 0.85, 13.11], [9.51, 9.96, 13.7], [10.04, 11.31, 10.49], [7.91, 1.49, 7.04], [4.72, 11.53, 2.09], [9.15, 13.72, 3.61], [8.41, 14.61, 12.61], [5.44, 8.15, 1.49], [1.19, 12.17, 8.55], [1.49, 0.66, 9.69], [10.12, 1.41, 9.45], [10.91, 12.57, 1.14], [11.27, 1.17, 6.04], [6.12, 12.08, 13.67], [12.42, 9.4, 11.53], [2.7, 13.02, 11.65], [7.86, 10.83, 1.69]], "Si": [[10.46, 14.44, 2.08], [9.5, 11.86, 2.6], [6.68, 14.14, 13.78], [8.31, 8.25, 13.23], [3.99, 13.27, 3.06], [6.14, 7.04, 14.66], [8.24, 2.33, 9.0], [6.39, 12.2, 0.94], [9.8, 0.62, 7.49], [2.42, 13.64, 9.63], [1.28, 13.63, 3.13], [7.23, 1.5, 12.2], [14.04, 12.73, 8.93], [13.46, 13.99, 3.63], [12.17, 11.17, 10.32], [11.96, 14.09, 6.61], [10.29, 9.6, 11.75]], "Te": [[2.23, 1.02, 7.05], [12.65, 4.34, 7.87], [3.98, 3.1, 7.62], [0.23, 9.8, 4.24], [5.96, 8.89, 5.57], [1.42, 6.18, 9.07], [14.73, 8.03, 7.7], [6.68, 10.17, 9.2], [13.31, 7.65, 4.6], [5.59, 14.72, 4.36], [6.92, 5.27, 3.71], [3.69, 1.86, 4.62], [14.11, 2.84, 11.28], [10.89, 2.96, 12.49], [4.06, 9.75, 7.59], [6.4, 6.03, 8.39], [3.66, 10.87, 11.15], [8.39, 7.91, 3.74], [0.04, 2.37, 0.67], [1.09, 8.78, 0.44], [10.11, 4.64, 2.24], [1.5, 9.17, 11.06], [4.48, 6.07, 4.76], [1.24, 4.6, 4.49], [3.26, 3.57, 10.36], [7.98, 10.54, 6.73], [4.53, 13.77, 8.19], [10.31, 10.18, 4.27], [3.35, 7.4, 2.43], [8.57, 2.39, 2.47], [2.35, 7.62, 13.16], [4.99, 4.86, 13.99], [8.2, 3.61, 13.16], [6.47, 12.84, 9.9], [10.26, 8.35, 7.67], [2.09, 8.5, 5.91], [11.73, 5.33, 13.71], [11.46, 4.72, 4.68], [14.01, 5.41, 12.07], [1.08, 1.7, 13.11], [12.24, 6.75, 9.11], [0.58, 4.11, 7.41], [1.69, 4.56, 1.33], [4.27, 3.5, 1.44], [13.77, 3.21, 4.09], [8.88, 6.44, 6.07], [12.17, 8.28, 2.16], [4.87, 5.85, 10.68], [13.9, 6.78, 0.58], [8.77, 4.78, 9.15]]}}, "density": {"method": "The volume that VASP's r²SCAN+rVV10 gave after the learned potential's quench.", "known_error": "It was about 4% under the measured density in 32 chalcogenide glasses and films.", "g_per_cm3": 4.0}, "thermal_conductivity": {"method": "Calculated by the harmonic theory of Allen and Feldman, in r²SCAN+rVV10 without spin, by our plane-wave PAW DFT code. That relaxed the cell's atoms again at its volume, to 0.003 eV/Å, and found its force constants by perturbation theory, at 300 eV and Γ. They were interpolated to 4×4×4 wavevectors. The long-ranged forces of the Born charges are left out in this cell, and the levels there are smeared by 0.05 eV. A mode's diffusivity sums its couplings to the others by the heat flux, and we gave that sum's delta function a Gaussian's standard deviation of 0.45 meV, which is four spacings of the lower half of the modes. The modes have Bose–Einstein statistics, and the structure is frozen at every temperature. Anharmonicity, the long free paths of sound waves, any electrons' heat and a film's interfaces are left out.", "known_error": "It usually reads low, and it failed its check on changes. For about 35 chalcogenide glasses and films at room temperature, it gave a median of about 0.75 of the measured value, and 0.6 to 1.15 for eight in ten. Most bulk selenides read about 0.7, as did Ge₂Sb₂Te₅, the best-measured film, while one laboratory's films and two Te-rich glasses mostly read high. It followed the changes among bulk Ge–Ga–Se glasses, but among like tellurides it did worse than assuming none. Other temperatures are unchecked, and many such glasses soften or crystallise below 600 K.", "at_300_k_w_per_m_k": 0.146, "along_x_y_and_z_at_300_k_w_per_m_k": [0.195, 0.0938, 0.148], "by_temperature_w_per_m_k": {"100 K": 0.126, "150 K": 0.136, "200 K": 0.141, "250 K": 0.144, "300 K": 0.146, "400 K": 0.148, "500 K": 0.149, "600 K": 0.15}, "notes_on_the_results": {"cautions": ["Its response to a field was very uneven, or off by over 10% by the program's estimate, so it was run again without the field."]}}, "notes_on_the_results": {"caution": ["Some or all of this glass's cells have partly unmixed, into domains about as wide as a cell. So the values can depend on the cell's size, and needn't be a uniform glass's. "]}, "run_times": ["r²SCAN+rVV10 relaxation, perturbation theory with a field and Allen–Feldman sums in our DFT code (100 atoms): 916 s on 16 vCPUs (AMD EPYC).", "r²SCAN+rVV10 relaxation, perturbation theory and Allen–Feldman sums in our DFT code (100 atoms): 859 s on 16 vCPUs (AMD EPYC)."]}